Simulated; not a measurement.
{"formula": "CeYS3", "space_group": "Pnma", "property": "effective masses", "method": {"name": "r²SCAN without spin–orbit coupling or phonons, as the bare bands' conductivity masses, averaged over each edge's carriers at 300 K", "program": "The DFT code and BoltzTraP2 26.3.1", "known_error": "We have no test on magnets or on bands as narrow as its holes', whose masses depend strongly on the functional, and whose real carriers often hop as small polarons."}, "notes": ["A carrier's mass is the harmonic mean over directions.", "The distance to the next band is the least at one k-point, among the states within 0.1 eV of the edge.", "The masses are averaged over magnetic domains.", "A density-of-states mass is that of one band with both spins which would hold as many carriers.", "The moments are held in their order, which a real crystal may have lost at 300 K. Another order, even of nearly the same energy, can halve or double a heavy mass.", "The remaining notes are on the crystal's structure and ground state.", "r²SCAN leaves the 4f electron of trivalent Ce at the Fermi level, which can make an insulator a metal. A partly filled 4f shell has several states in r²SCAN, and a calculation can end in one that is up to 0.1 eV per atom above the lowest.", "Beside the open 4f shell of trivalent Ce, Eu or Yb, the gap in r²SCAN usually opens at the 4f levels, and was 4 to 8 times too narrow in our tests on five oxides.", "r²SCAN can choose the wrong magnetic order, or give one to a crystal that really has none."], "caution": "Some of these results are doubtful; see the notes after them.", "values": {"electron_mass_mₑ": 0.7, "electron_masses_by_direction_mₑ": {"along b": 0.55, "along a": 0.78, "along c": 0.84}, "electron_density_of_states_mass_mₑ": 0.64, "effective_density_of_conduction_states_at_300_K_per_cm3": 1.3e+19, "conduction_bottom_at": "Γ", "distance_to_the_next_conduction_band_of_its_spin_eV": 0.15, "distance_to_the_conduction_bottom_of_the_other_spin_eV": 0.01, "hole_mass_mₑ": 11, "hole_masses_by_direction_mₑ": {"along b": 6.0, "along a": 12, "along c": 42}, "hole_density_of_states_mass_mₑ": 5.0, "effective_density_of_valence_states_at_300_K_per_cm3": 2.8e+20, "valence_top_at": "Γ", "distance_to_the_next_valence_band_of_its_spin_eV": 0.0, "distance_to_the_valence_top_of_the_other_spin_eV": 1.09}, "structure": {"cell": {"a": 7.431, "b": 4.015, "c": 15.41}, "sites": [["Ce", "4c", 0.1431, 0.25, 0.2008], ["Y", "4c", 0.2693, 0.25, 0.9563], ["S", "4c", 0.0123, 0.25, 0.3954], ["S", "4c", 0.1501, 0.25, 0.7839], ["S", "4c", 0.3731, 0.25, 0.5619]], "relaxed_in": "r²SCAN", "starting_structure": "a calculated one from the Alexandria database"}, "ground_state": {"method": "r²SCAN", "program": "dft", "energy_above_hull_meV_per_atom": 5, "magnetic_order": "ferromagnetic", "kind_of_order_is_decided_in_this_method": false}, "notes_on_the_results": {"notes": ["The gap of these bands, 0.17 eV, is well under HSE06's, 1.55, so their edges may be other states than the real ones, or have other shapes.", "The conduction band may be cerium's 4f, which r²SCAN misplaces.", "The remaining notes are on the crystal's structure and ground state.", "The magnetic order is undecided, since the lowest states are too close to rank with confidence.", "A distortion to a lower symmetry shifts atoms by up to 0.02 Å, which is averaged out in the structure that is given."]}, "run_times": {"this_property": ["r²SCAN single point with band energies, 7 runs (20 atoms, 100 k-points, spin-polarised): from 3.4 min (bands at 38 k-points) to 7.7 min (bands at 320 k-points) on 16 vCPUs, summing to 33 min.", "BoltzTraP2, band interpolation and Boltzmann transport (20 atoms, 8 bands, 379 irreducible k-points): 11 s on 4 vCPUs (Intel Xeon).", "Together these used 8.8 vCPU-hours."]}}